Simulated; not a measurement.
{"material": "amorphous Ge₄₉Te₅₁", "family": "infrared chalcogenide glasses", "design": {"base": "Te", "second": "Ge", "second_percent": 49, "third": null, "third_percent": 0, "fourth": null, "fourth_percent": 0}, "nominal_atomic_percent": {"Ge": 49.0, "Te": 51.0}, "method": "One cell of this glass, which learned potentials quenched from the melt and DFT then relaxed. One cell's values scatter about the glass's. The melts were cooled under a load, which was chosen to bring six trial glasses near their measured densities. So fast a quench leaves more disorder than a real glass has, and the composition may really crystallise or unmix. VASP then calculated the cells in r²SCAN+rVV10 at one k-point, without spin. A cell counts as relaxed if no force is over 0.15 eV/Å. A learned potential proposes how the ions follow a strain or a field, and directions in which it slides are pinned. That can leave one cell's modulus a fifth too high. The moduli are Voigt's averages, an upper bound. Neighbours are counted within 0.4 Å of the sum of their covalent radii but not across four-membered rings, and their means are over the atoms. The mean bond length averages each kind of bond's median. The formation energy is from the elements' crystals and molecules, whose runs had their own cutoff and k-meshes, with no correction. The electrons' responses are plain r²SCAN's. The spectrum is of independent electrons on a finer mesh, with the empty bands raised by HSE06's shift. Tauc's line is fitted where α is 100,000 to 400,000 per cm. The index is at 1550 nm, from that spectrum alone. The index leaves out the defects' absorption, below the Tauc gap or under 0.25 eV in r²SCAN. A nearly gapless cell's index can be a fifth from the others'.", "check_against_measurements": {"summary": "Against measurements on chalcogenide films and glasses, this method's mean error, and its root-mean-square error in a change, were: density 3% low and 4% (32 cases, and 1 with no value); Young's modulus 14% low and 20% (32 cases); index 7% high and 11% (18 cases); dielectric constant κ 4% high and 24% (8 cases, and 2 with no value); Tauc gap 22% low and 29% (27 cases). Over amorphous materials of all sorts, they were 1% high and 2% for 50 bond lengths, and 1% high and 13% for 53 coordination numbers. Between like materials the Tauc gap did no better than predicting no change. There were too few cases to judge dielectric constant κ. No formation energy or thermal conductivity was compared.", "properties": {"density": {"bar": "met", "least_change_taken_as_resolved": "10%"}, "Young's modulus": {"bar": "missed, with an error in a change of 20%, against a bar of 13% and 44% for predicting no change", "least_change_taken_as_resolved": "22%"}, "refractive index": {"bar": "missed, with an error in a change of 11%, against a bar of 3.5% and 22% for predicting no change", "least_change_taken_as_resolved": "13%"}, "mean bond length": {"bar": "missed, with an error in a change of 2.7% among films, against a bar of 2% and 22% for predicting no change", "least_change_taken_as_resolved": "4%"}, "mean coordination number": {"bar": "missed, with an error in a change of 13% (15% among films), against a bar of 10% and 69% for predicting no change", "least_change_taken_as_resolved": "17%"}}, "failed": {"Tauc gap, between like materials": "an error in a change of 29%, against a bar of 9% and 24% for predicting no change"}}, "atoms_in_the_cell": {"Ge": 49, "Te": 51}, "density_g_per_cm3": 5.602, "youngs_modulus_gpa": 34.253, "mean_coordination": 2.98, "mean_bond_length_angstrom": 2.682, "formation_energy_ev_per_atom": 0.063, "refractive_index": 4.669, "bulk_modulus_gpa": 24.764, "shear_modulus_gpa": 13.491, "hse06_gap_between_levels_at_gamma_ev": 0.444, "failures": ["It gave no response to a field. Its gap in r²SCAN is under 0.25 eV, which is too narrow for a finite field."], "structure_from_the_learned_potential": {"cubic_cell_side_angstrom": 14.355, "positions_angstrom": {"Ge": [[7.527, 6.413, 1.089], [2.085, 9.926, 10.821], [8.557, 0.502, 8.768], [11.402, 13.431, 13.26], [3.371, 3.017, 2.949], [1.096, 3.03, 3.967], [11.836, 14.173, 3.084], [1.975, 11.115, 5.59], [6.301, 1.388, 11.996], [12.295, 10.1, 12.446], [0.289, 10.055, 9.008], [8.462, 3.612, 6.091], [3.565, 5.671, 12.004], [5.818, 6.695, 11.352], [7.908, 13.644, 5.297], [0.988, 1.08, 5.431], [9.562, 2.787, 9.047], [13.363, 7.961, 13.303], [0.539, 5.316, 1.027], [12.343, 10.217, 3.992], [6.633, 8.858, 12.457], [11.064, 8.763, 10.451], [2.137, 7.717, 12.071], [4.976, 6.386, 9.036], [4.819, 11.744, 3.105], [2.036, 4.192, 13.554], [5.274, 2.12, 4.342], [4.708, 7.962, 5.588], [1.668, 14.205, 1.909], [7.509, 4.985, 11.861], [6.192, 10.174, 1.646], [7.997, 7.591, 8.964], [11.479, 3.985, 3.393], [8.345, 2.567, 1.774], [0.692, 13.678, 11.953], [7.806, 11.163, 8.255], [5.238, 13.677, 14.257], [13.154, 3.871, 10.395], [3.34, 5.851, 5.131], [8.683, 13.048, 1.365], [12.685, 8.954, 6.149], [3.208, 13.773, 12.367], [9.965, 5.433, 12.025], [6.89, 9.197, 5.154], [5.186, 13.107, 9.251], [0.936, 5.214, 5.116], [12.248, 6.577, 5.757], [13.729, 13.884, 9.895], [13.529, 1.817, 8.929]], "Te": [[6.483, 4.147, 14.106], [13.834, 5.199, 7.285], [11.827, 1.771, 6.969], [6.585, 0.942, 7.047], [11.425, 12.871, 10.648], [3.605, 5.605, 2.551], [9.668, 12.945, 7.372], [11.937, 10.25, 8.323], [0.147, 11.699, 3.638], [5.164, 8.134, 0.363], [10.323, 6.267, 9.395], [3.279, 9.433, 3.839], [6.815, 5.788, 7.206], [0.895, 8.784, 6.706], [2.955, 4.844, 9.583], [4.071, 1.025, 10.424], [10.91, 2.643, 11.373], [13.105, 13.985, 5.532], [4.253, 11.471, 11.393], [2.972, 14.05, 4.441], [10.086, 4.573, 1.148], [7.453, 13.551, 10.784], [1.334, 8.065, 0.228], [7.027, 4.121, 3.746], [13.758, 6.674, 3.56], [7.14, 11.606, 13.995], [9.845, 5.883, 5.076], [12.635, 5.52, 13.901], [4.391, 8.802, 8.074], [11.765, 8.596, 2.058], [1.009, 12.542, 8.326], [11.262, 11.191, 0.304], [10.429, 11.972, 4.027], [3.134, 12.162, 0.844], [8.928, 9.114, 6.854], [1.556, 1.835, 7.834], [14.206, 7.204, 10.852], [13.738, 2.745, 2.074], [9.387, 0.636, 13.987], [6.402, 14.293, 2.347], [9.955, 1.633, 3.936], [4.133, 3.663, 6.279], [6.991, 3.183, 10.022], [8.211, 9.058, 2.904], [8.917, 7.787, 13.48], [6.013, 11.646, 5.722], [0.937, 2.778, 11.64], [13.6, 0.342, 13.851], [3.175, 1.998, 0.49], [8.813, 10.167, 10.641], [0.519, 11.104, 12.67]]}}, "structure_relaxed_by_dft": {"cubic_cell_side_angstrom": 14.397, "positions_angstrom": {"Ge": [[7.357, 6.456, 1.146], [2.03, 9.88, 10.992], [8.63, 0.524, 8.767], [11.29, 13.443, 13.287], [3.379, 3.023, 2.965], [1.079, 3.025, 3.965], [11.995, 14.098, 3.133], [2.035, 11.103, 5.638], [6.21, 1.39, 11.955], [12.368, 9.928, 12.603], [0.517, 10.171, 8.958], [8.732, 3.085, 5.774], [3.733, 5.629, 12.093], [5.973, 6.74, 11.394], [8.082, 13.628, 5.196], [0.982, 1.09, 5.478], [9.571, 2.875, 9.136], [13.497, 7.834, 13.373], [0.606, 5.372, 1.19], [12.42, 10.21, 3.944], [6.699, 8.912, 12.451], [11.084, 9.015, 10.495], [2.221, 7.644, 12.16], [5.114, 6.521, 9.082], [4.723, 11.736, 3.113], [2.028, 4.221, 13.661], [5.229, 2.045, 4.381], [4.888, 7.898, 5.716], [1.637, 14.368, 1.924], [7.615, 4.973, 11.921], [6.088, 10.225, 1.587], [8.073, 7.644, 8.944], [11.416, 3.997, 3.318], [8.065, 2.706, 1.565], [0.635, 13.801, 12.046], [7.814, 11.198, 8.212], [5.086, 13.875, 0.04], [13.17, 3.859, 10.454], [3.428, 5.833, 5.155], [8.572, 13.075, 1.304], [12.715, 8.959, 6.174], [3.193, 13.763, 12.403], [10.086, 5.425, 12.313], [7.012, 9.197, 5.105], [5.0, 13.217, 9.177], [1.001, 5.185, 5.167], [12.332, 6.539, 5.838], [13.77, 13.932, 9.917], [13.451, 1.799, 8.95]], "Te": [[6.356, 4.127, 14.094], [13.946, 5.097, 7.326], [11.783, 1.791, 6.911], [6.758, 1.013, 6.904], [11.39, 13.052, 10.634], [3.749, 5.606, 2.548], [9.744, 12.961, 7.417], [12.255, 10.376, 8.458], [0.191, 11.714, 3.701], [5.056, 8.233, 0.18], [10.506, 6.488, 9.655], [3.354, 9.384, 3.905], [6.892, 5.814, 7.248], [0.94, 8.773, 6.721], [3.08, 4.976, 9.587], [3.929, 1.034, 10.396], [10.886, 2.736, 11.491], [13.137, 14.003, 5.64], [4.171, 11.483, 11.296], [2.993, 14.07, 4.484], [9.84, 4.659, 1.15], [7.328, 13.609, 10.698], [1.395, 8.145, 0.245], [7.018, 4.034, 3.823], [13.963, 6.817, 3.69], [6.925, 11.74, 13.963], [9.968, 5.815, 5.148], [12.748, 5.496, 14.118], [4.473, 8.95, 8.131], [11.946, 8.598, 1.957], [1.195, 12.653, 8.335], [10.94, 11.105, 0.148], [10.444, 11.951, 3.871], [3.015, 12.246, 0.843], [9.052, 9.175, 6.84], [1.442, 1.984, 7.881], [14.353, 7.161, 10.901], [13.787, 2.836, 2.01], [9.276, 0.67, 14.035], [6.391, 14.256, 2.531], [10.028, 1.597, 3.674], [4.14, 3.627, 6.308], [6.964, 3.219, 10.03], [8.171, 9.048, 2.756], [8.876, 7.843, 13.667], [6.13, 11.639, 5.623], [0.881, 2.762, 11.768], [13.55, 0.176, 14.058], [3.228, 2.017, 0.505], [8.833, 10.324, 10.655], [0.429, 11.174, 12.746]]}}, "run_times": ["melt and quench on a learned NEP in LAMMPS, and an anneal on PET-MAD-S 1.6, 6 runs (100 atoms): 895 to 1,823 s each on 4 vCPUs (AMD EPYC).", "r²SCAN+rVV10 relaxation in VASP, 5 runs (100 atoms): 539 to 1,268 s each on 16 vCPUs (AMD EPYC, Intel Xeon).", "r²SCAN response to a field in VASP, 2 runs (100 atoms): 1,639 to 1,883 s each on 16 vCPUs (Intel Xeon).", "r²SCAN+rVV10 force constants in VASP, 2 runs (100 atoms): 369 to 578 s each on 16 vCPUs (AMD EPYC, Intel Xeon).", "r²SCAN+rVV10 elastic constants in VASP, 5 runs (100 atoms): 666 to 1,557 s each on 16 vCPUs (AMD EPYC, Intel Xeon).", "HSE06 levels in VASP, 4 runs (100 atoms): 142 to 271 s each on 16 vCPUs (AMD EPYC, Intel Xeon).", "r²SCAN optical spectrum in VASP, 4 runs (100 atoms): 361 to 577 s each on 16 vCPUs (AMD EPYC, Intel Xeon).", "r²SCAN response to a field in VASP, with no result, 2 runs: 49 to 136 s each on 16 vCPUs (AMD EPYC, Intel Xeon)."]}